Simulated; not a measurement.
{"series": "Oxygen vacancies in amorphous In–Ga–Mg oxide (In:Ga:Mg = 1:1:1)", "what_changes": "the site, named by the metals about the O that was taken out", "about": "These values are gathered from the members' own records, and the series may have further members that aren't given here. A pair of members is compared in the methods that have both. The methods disagree on it if two put it in opposite orders, each by more than any stated margin, and it's otherwise too close to tell if one is within that margin. Signs are counted likewise. A percentage is null where the mean size is within the margin. Agreement between methods doesn't show that they're right.", "quantities": [{"quantity": "the level (+2/0) from the conduction edge, in eV", "methods_and_checks": ["Plane-wave PAW DFT, in periodic amorphous cells of 52 to 72 metal atoms that a learned potential quenched and r²SCAN relaxed. r²SCAN found the structures, and the hybrids are single points there. DD-PBE0 has 1/ε∞ of exact exchange, and HISS is a double range-separated hybrid. \"HSE06, relaxed\" is no single point, but has each structure converged again in HSE06. At each charge DFT relaxed starting structures about the site, and for a full shell that stayed there a learned potential proposed more. The lowest form at the site was taken, which needn't be the lowest in the cell. Where hops were searched, it then settled, step by step, into any lower minimum that it reaches with its electrons kept, either over less than 0.2 eV or, if that minimum is no hop away, by a way no higher than its lowest hop. Values are for the settled form unless they say otherwise. A vacancy lies at that O site of the perfect film which is left over when all O are matched to those by the least movement, so it can move while trapped electrons stay on some of the same metals. An ionised one often settles at another site, and its main level then includes that move. Annealing, which wasn't done, would let an ionised one find lower sites and the glass close up further about it, and so raise its levels. Where no other start held two electrons, some moved metals or an O by 1 to 3 Å to make room for them, and how fast such a form arises is unknown. A formation energy has the Fermi level at the conduction edge, counts O from ½O₂ and H from ½H₂ at rest, and has Kumagai and Oba's correction for a charge's images. A level (q/q′) is the Fermi level at which those charges tie. Levels are counted from the same method's conduction edge in the perfect cell, with its atoms at rest, so a negative one is in the gap and a positive one in the band. A site that has no such form, as one that traps nothing, has no value. A random sample of defects was repeated, across some tens of amorphous oxides of In or Sn with various other cations. From each method's conduction edge, 136 levels lay on average 0.53 eV higher in r²SCAN than in the RPA with G₀W₀'s edge, and 0.38 higher in HSE06 (20 and 14% of G₀W₀'s gap). DD-PBE0's and HISS's differed from the RPA's by 2 and 4% of it (root mean squares), though their gaps are 19 and 23% wider. None of those was a one-electron level, or that of a hydroxyl's own search. Shallow forms may ionise in a larger cell. Nothing that this method gives for defects in this film has been checked against measurements. Against six measured amorphous oxides with Sn or Mg, HSE06's gaps were on average 31% too narrow, and HISS's and DD-PBE0's 12 and 15% off (root mean squares). What follows is of the same method in oxides of In, Ga and Zn alone. We found no measured thermodynamic level or formation energy of this defect in an amorphous film, so those and their trends with composition are unchecked. In crystalline ZnO, each method makes the vacancy deep, with no stable +1 charge, as is observed. Its filled level's depth there was 32% (1.0 eV) less than its absorption peak's energy in HSE06, which misses our bar of 0.8 eV, and 9 to 11% less in DD-PBE0 and HISS. With no bar set, 53 neutral vacancies' filled levels in amorphous InGaZnO₄ were compared with the mean optical depths of states in two sorts of transistor, which were put down to vacancies only by comparison with DFT. On average HSE06's were 17 and 31% too shallow, DD-PBE0's 36 and 13% too deep, and HISS's within 15%. HSE06's gap of amorphous InGaZnO₄ is 21% under measured ones, and DD-PBE0's and HISS's are 8 to 9% over."], "members": [{"member": "cell 1, site 110 (In3Ga)", "note": "Its defect led to a lower form of the cell.", "r²SCAN": -0.5, "HSE06": -0.69, "DD-PBE0": -1.16, "HISS": -1.01, "HSE06, relaxed": -0.73}, {"member": "cell 1, site 132 (In2Mg)", "r²SCAN": -0.21, "HSE06": -0.44, "DD-PBE0": -0.92, "HISS": -0.76, "HSE06, relaxed": -0.49}, {"member": "cell 1, site 85 (GaMg2)", "r²SCAN": 0.13, "HSE06": -0.05, "DD-PBE0": -0.52, "HISS": -0.31, "HSE06, relaxed": -0.1}, {"member": "cell 1, site 88 (Ga2Mg)", "r²SCAN": -0.02, "HSE06": -0.16, "DD-PBE0": -0.62, "HSE06, relaxed": -0.22}, {"member": "cell 2, site 123 (InGa2)", "r²SCAN": 0.22, "HSE06": -0.05, "DD-PBE0": -0.54, "HSE06, relaxed": -0.08}, {"member": "cell 2, site 124 (In3Mg)", "r²SCAN": -0.19, "DD-PBE0": -0.81, "HISS": -0.64, "HSE06, relaxed": -0.38}, {"member": "cell 2, site 125 (In3)", "HSE06": -0.31, "DD-PBE0": -0.78, "HISS": -0.59}, {"member": "cell 2, site 153 (Ga2Mg)", "r²SCAN": -0.95, "HSE06": -1.11, "DD-PBE0": -1.61, "HISS": -1.53, "HSE06, relaxed": -1.14}, {"member": "cell 3, site 107 (InGaMg)", "r²SCAN": -0.21, "HSE06": -0.43, "DD-PBE0": -0.9, "HISS": -0.72, "HSE06, relaxed": -0.48}, {"member": "cell 3, site 128 (In3Mg)", "r²SCAN": 0.01, "HSE06": -0.24, "DD-PBE0": -0.73, "HISS": -0.54, "HSE06, relaxed": -0.27}, {"member": "cell 3, site 140 (InGaMg)", "r²SCAN": -0.43, "HSE06": -0.73, "DD-PBE0": -1.24, "HISS": -1.13, "HSE06, relaxed": -0.76}, {"member": "cell 3, site 72 (InGaMg)", "r²SCAN": -0.29, "HSE06": -0.55, "DD-PBE0": -1.06, "HISS": -0.95, "HSE06, relaxed": -0.6}, {"member": "cell 4, site 106 (InGa2Mg)", "r²SCAN": 0.01, "HSE06": -0.15, "DD-PBE0": -0.62, "HISS": -0.47, "HSE06, relaxed": -0.2}, {"member": "cell 4, site 123 (In2GaMg)", "r²SCAN": -0.24, "HSE06": -0.49, "DD-PBE0": -0.99, "HISS": -0.85, "HSE06, relaxed": -0.53}, {"member": "cell 4, site 125 (InGa2Mg)", "r²SCAN": -0.56, "HSE06": -0.75, "DD-PBE0": -1.25, "HISS": -1.13, "HSE06, relaxed": -0.8}, {"member": "cell 4, site 93 (In3Mg)", "r²SCAN": 0.05, "HSE06": -0.1, "DD-PBE0": -0.55, "HISS": -0.33, "HSE06, relaxed": -0.15}, {"member": "cell 5, site 103 (In2Mg2)", "r²SCAN": 0.11, "HSE06": -0.11, "DD-PBE0": -0.58, "HISS": -0.36, "HSE06, relaxed": -0.15}, {"member": "cell 5, site 130 (In2GaMg)", "r²SCAN": 0.01, "HSE06": -0.23, "DD-PBE0": -0.71, "HISS": -0.52, "HSE06, relaxed": -0.26}, {"member": "cell 5, site 78 (In3Mg)", "r²SCAN": -0.44, "HSE06": -0.67, "DD-PBE0": -1.17, "HISS": -1.02, "HSE06, relaxed": -0.69}, {"member": "cell 5, site 85 (InGaMg2)", "r²SCAN": 0.55, "HSE06": 0.37, "DD-PBE0": -0.09, "HISS": 0.13, "HSE06, relaxed": 0.32}, {"member": "cell 6, site 140 (In2Mg)", "r²SCAN": -0.03, "HSE06": -0.24, "DD-PBE0": -0.75, "HISS": -0.62, "HSE06, relaxed": -0.25}, {"member": "cell 6, site 144 (InGa2Mg)", "r²SCAN": -0.03, "HSE06": -0.22, "DD-PBE0": -0.68, "HISS": -0.5, "HSE06, relaxed": -0.24}, {"member": "cell 6, site 146 (InGa2Mg)", "r²SCAN": 0.27, "DD-PBE0": -0.33, "HISS": -0.11, "HSE06, relaxed": 0.09}, {"member": "cell 6, site 151 (InGaMg)", "note": "Its defect led to a lower form of the cell.", "HSE06": -0.32, "DD-PBE0": -0.78, "HISS": -0.59}]}, {"quantity": "the level (+2/0) from the conduction edge once each charge has made the most downhill of its lowest few hops, if any, in eV", "methods_and_checks": ["Plane-wave PAW DFT, in periodic amorphous cells of 52 to 72 metal atoms that a learned potential quenched and r²SCAN relaxed. r²SCAN found the structures, and the hybrids are single points there. DD-PBE0 has 1/ε∞ of exact exchange, and HISS is a double range-separated hybrid. \"HSE06, relaxed\" is no single point, but has each structure converged again in HSE06. At each charge DFT relaxed starting structures about the site, and for a full shell that stayed there a learned potential proposed more. The lowest form at the site was taken, which needn't be the lowest in the cell. Where hops were searched, it then settled, step by step, into any lower minimum that it reaches with its electrons kept, either over less than 0.2 eV or, if that minimum is no hop away, by a way no higher than its lowest hop. Values are for the settled form unless they say otherwise. A vacancy lies at that O site of the perfect film which is left over when all O are matched to those by the least movement, so it can move while trapped electrons stay on some of the same metals. An ionised one often settles at another site, and its main level then includes that move. Annealing, which wasn't done, would let an ionised one find lower sites and the glass close up further about it, and so raise its levels. Where no other start held two electrons, some moved metals or an O by 1 to 3 Å to make room for them, and how fast such a form arises is unknown. A formation energy has the Fermi level at the conduction edge, counts O from ½O₂ and H from ½H₂ at rest, and has Kumagai and Oba's correction for a charge's images. A level (q/q′) is the Fermi level at which those charges tie. Levels are counted from the same method's conduction edge in the perfect cell, with its atoms at rest, so a negative one is in the gap and a positive one in the band. A site that has no such form, as one that traps nothing, has no value. A random sample of defects was repeated, across some tens of amorphous oxides of In or Sn with various other cations. From each method's conduction edge, 136 levels lay on average 0.53 eV higher in r²SCAN than in the RPA with G₀W₀'s edge, and 0.38 higher in HSE06 (20 and 14% of G₀W₀'s gap). DD-PBE0's and HISS's differed from the RPA's by 2 and 4% of it (root mean squares), though their gaps are 19 and 23% wider. None of those was a one-electron level, or that of a hydroxyl's own search. Shallow forms may ionise in a larger cell. Nothing that this method gives for defects in this film has been checked against measurements. Against six measured amorphous oxides with Sn or Mg, HSE06's gaps were on average 31% too narrow, and HISS's and DD-PBE0's 12 and 15% off (root mean squares). What follows is of the same method in oxides of In, Ga and Zn alone. We found no measured thermodynamic level or formation energy of this defect in an amorphous film, so those and their trends with composition are unchecked. In crystalline ZnO, each method makes the vacancy deep, with no stable +1 charge, as is observed. Its filled level's depth there was 32% (1.0 eV) less than its absorption peak's energy in HSE06, which misses our bar of 0.8 eV, and 9 to 11% less in DD-PBE0 and HISS. With no bar set, 53 neutral vacancies' filled levels in amorphous InGaZnO₄ were compared with the mean optical depths of states in two sorts of transistor, which were put down to vacancies only by comparison with DFT. On average HSE06's were 17 and 31% too shallow, DD-PBE0's 36 and 13% too deep, and HISS's within 15%. HSE06's gap of amorphous InGaZnO₄ is 21% under measured ones, and DD-PBE0's and HISS's are 8 to 9% over."], "members": [{"member": "cell 1, site 110 (In3Ga)", "note": "Its defect led to a lower form of the cell.", "r²SCAN": -0.03, "HSE06": -0.15, "DD-PBE0": -0.6, "HSE06, relaxed": -0.18}, {"member": "cell 1, site 132 (In2Mg)", "r²SCAN": -0.21, "HSE06": -0.44, "DD-PBE0": -0.92, "HISS": -0.76, "HSE06, relaxed": -0.49}, {"member": "cell 1, site 85 (GaMg2)", "r²SCAN": 0.13, "HSE06": -0.05, "DD-PBE0": -0.52, "HISS": -0.31, "HSE06, relaxed": -0.1}, {"member": "cell 1, site 88 (Ga2Mg)", "r²SCAN": -0.05, "HSE06": -0.23, "DD-PBE0": -0.7, "HISS": -0.54, "HSE06, relaxed": -0.33}, {"member": "cell 2, site 123 (InGa2)", "r²SCAN": 0.22, "HSE06": -0.05, "DD-PBE0": -0.54, "HSE06, relaxed": -0.08}, {"member": "cell 2, site 124 (In3Mg)", "r²SCAN": -0.29, "HSE06": -0.49, "DD-PBE0": -0.96, "HISS": -0.76, "HSE06, relaxed": -0.51}, {"member": "cell 2, site 125 (In3)", "HSE06": -0.31, "DD-PBE0": -0.78, "HISS": -0.59}, {"member": "cell 2, site 153 (Ga2Mg)", "r²SCAN": -0.24, "HSE06": -0.41, "DD-PBE0": -0.89, "HISS": -0.77, "HSE06, relaxed": -0.44}, {"member": "cell 3, site 107 (InGaMg)", "r²SCAN": -0.34, "HSE06": -0.49, "DD-PBE0": -0.94, "HISS": -0.69, "HSE06, relaxed": -0.52}, {"member": "cell 3, site 128 (In3Mg)", "r²SCAN": -0.09, "HSE06": -0.37, "DD-PBE0": -0.86, "HISS": -0.71, "HSE06, relaxed": -0.38}, {"member": "cell 3, site 140 (InGaMg)", "r²SCAN": -0.5, "HSE06": -0.69, "DD-PBE0": -1.19, "HISS": -1.06, "HSE06, relaxed": -0.73}, {"member": "cell 3, site 72 (InGaMg)", "r²SCAN": 0.23, "HSE06": 0.02, "DD-PBE0": -0.46, "HISS": -0.28, "HSE06, relaxed": 0.0}, {"member": "cell 4, site 106 (InGa2Mg)", "r²SCAN": 0.16, "HSE06": -0.05, "DD-PBE0": -0.56, "HISS": -0.42, "HSE06, relaxed": -0.09}, {"member": "cell 4, site 123 (In2GaMg)", "r²SCAN": -0.24, "HSE06": -0.49, "DD-PBE0": -0.99, "HISS": -0.85, "HSE06, relaxed": -0.53}, {"member": "cell 4, site 125 (InGa2Mg)", "r²SCAN": -0.17, "HSE06": -0.36, "DD-PBE0": -0.85, "HISS": -0.71, "HSE06, relaxed": -0.41}, {"member": "cell 4, site 93 (In3Mg)", "r²SCAN": 0.05, "HSE06": -0.1, "DD-PBE0": -0.55, "HISS": -0.33, "HSE06, relaxed": -0.15}, {"member": "cell 5, site 103 (In2Mg2)", "r²SCAN": 0.11, "HSE06": -0.11, "DD-PBE0": -0.58, "HISS": -0.36, "HSE06, relaxed": -0.15}, {"member": "cell 5, site 130 (In2GaMg)", "r²SCAN": 0.23, "HSE06": -0.03, "DD-PBE0": -0.53, "HISS": -0.36, "HSE06, relaxed": -0.07}, {"member": "cell 5, site 78 (In3Mg)", "r²SCAN": -0.42, "HSE06": -0.5, "DD-PBE0": -0.94, "HISS": -0.71, "HSE06, relaxed": -0.54}, {"member": "cell 5, site 85 (InGaMg2)", "r²SCAN": 0.59, "HSE06": 0.42, "DD-PBE0": -0.06, "HISS": 0.15, "HSE06, relaxed": 0.39}, {"member": "cell 6, site 140 (In2Mg)", "r²SCAN": -0.03, "HSE06": -0.24, "DD-PBE0": -0.75, "HISS": -0.62, "HSE06, relaxed": -0.25}, {"member": "cell 6, site 144 (InGa2Mg)", "r²SCAN": 0.33, "HSE06": 0.15, "DD-PBE0": -0.3, "HISS": -0.06, "HSE06, relaxed": 0.13}, {"member": "cell 6, site 146 (InGa2Mg)", "r²SCAN": 0.31, "HSE06": 0.1, "DD-PBE0": -0.38, "HISS": -0.21, "HSE06, relaxed": 0.06}, {"member": "cell 6, site 151 (InGaMg)", "note": "Its defect led to a lower form of the cell.", "r²SCAN": -0.07, "HSE06": -0.18, "DD-PBE0": -0.63, "HISS": -0.41, "HSE06, relaxed": -0.22}]}, {"quantity": "the level (+2/0) from the conduction edge with both charges at the chosen site, before any settling elsewhere, in eV", "methods_and_checks": ["Plane-wave PAW DFT, in periodic amorphous cells of 52 to 72 metal atoms that a learned potential quenched and r²SCAN relaxed. r²SCAN found the structures, and the hybrids are single points there. DD-PBE0 has 1/ε∞ of exact exchange, and HISS is a double range-separated hybrid. \"HSE06, relaxed\" is no single point, but has each structure converged again in HSE06. At each charge DFT relaxed starting structures about the site, and for a full shell that stayed there a learned potential proposed more. The lowest form at the site was taken, which needn't be the lowest in the cell. Where hops were searched, it then settled, step by step, into any lower minimum that it reaches with its electrons kept, either over less than 0.2 eV or, if that minimum is no hop away, by a way no higher than its lowest hop. Values are for the settled form unless they say otherwise. A vacancy lies at that O site of the perfect film which is left over when all O are matched to those by the least movement, so it can move while trapped electrons stay on some of the same metals. An ionised one often settles at another site, and its main level then includes that move. Annealing, which wasn't done, would let an ionised one find lower sites and the glass close up further about it, and so raise its levels. Where no other start held two electrons, some moved metals or an O by 1 to 3 Å to make room for them, and how fast such a form arises is unknown. A formation energy has the Fermi level at the conduction edge, counts O from ½O₂ and H from ½H₂ at rest, and has Kumagai and Oba's correction for a charge's images. A level (q/q′) is the Fermi level at which those charges tie. Levels are counted from the same method's conduction edge in the perfect cell, with its atoms at rest, so a negative one is in the gap and a positive one in the band. A site that has no such form, as one that traps nothing, has no value. A random sample of defects was repeated, across some tens of amorphous oxides of In or Sn with various other cations. From each method's conduction edge, 136 levels lay on average 0.53 eV higher in r²SCAN than in the RPA with G₀W₀'s edge, and 0.38 higher in HSE06 (20 and 14% of G₀W₀'s gap). DD-PBE0's and HISS's differed from the RPA's by 2 and 4% of it (root mean squares), though their gaps are 19 and 23% wider. None of those was a one-electron level, or that of a hydroxyl's own search. Shallow forms may ionise in a larger cell. Nothing that this method gives for defects in this film has been checked against measurements. Against six measured amorphous oxides with Sn or Mg, HSE06's gaps were on average 31% too narrow, and HISS's and DD-PBE0's 12 and 15% off (root mean squares). What follows is of the same method in oxides of In, Ga and Zn alone. We found no measured thermodynamic level or formation energy of this defect in an amorphous film, so those and their trends with composition are unchecked. In crystalline ZnO, each method makes the vacancy deep, with no stable +1 charge, as is observed. Its filled level's depth there was 32% (1.0 eV) less than its absorption peak's energy in HSE06, which misses our bar of 0.8 eV, and 9 to 11% less in DD-PBE0 and HISS. With no bar set, 53 neutral vacancies' filled levels in amorphous InGaZnO₄ were compared with the mean optical depths of states in two sorts of transistor, which were put down to vacancies only by comparison with DFT. On average HSE06's were 17 and 31% too shallow, DD-PBE0's 36 and 13% too deep, and HISS's within 15%. HSE06's gap of amorphous InGaZnO₄ is 21% under measured ones, and DD-PBE0's and HISS's are 8 to 9% over."], "members": [{"member": "cell 1, site 110 (In3Ga)", "note": "Its defect led to a lower form of the cell.", "r²SCAN": -0.5, "HSE06": -0.69, "DD-PBE0": -1.16, "HISS": -1.01, "HSE06, relaxed": -0.73}, {"member": "cell 1, site 132 (In2Mg)", "r²SCAN": -0.21, "HSE06": -0.44, "DD-PBE0": -0.92, "HISS": -0.76, "HSE06, relaxed": -0.49}, {"member": "cell 1, site 85 (GaMg2)", "r²SCAN": 0.13, "HSE06": -0.05, "DD-PBE0": -0.52, "HISS": -0.31, "HSE06, relaxed": -0.1}, {"member": "cell 1, site 88 (Ga2Mg)", "r²SCAN": -0.78, "HSE06": -0.94, "DD-PBE0": -1.42, "HISS": -1.31, "HSE06, relaxed": -0.98}, {"member": "cell 2, site 123 (InGa2)", "r²SCAN": -0.18, "HSE06": -0.38, "DD-PBE0": -0.86, "HISS": -0.74, "HSE06, relaxed": -0.41}, {"member": "cell 2, site 124 (In3Mg)", "r²SCAN": -0.19, "DD-PBE0": -0.81, "HISS": -0.64, "HSE06, relaxed": -0.38}, {"member": "cell 2, site 125 (In3)", "r²SCAN": -0.79, "HSE06": -0.93, "DD-PBE0": -1.39, "HISS": -1.21, "HSE06, relaxed": -0.97}, {"member": "cell 2, site 153 (Ga2Mg)", "r²SCAN": -0.95, "HSE06": -1.11, "DD-PBE0": -1.61, "HISS": -1.53, "HSE06, relaxed": -1.14}, {"member": "cell 3, site 107 (InGaMg)", "r²SCAN": -0.21, "HSE06": -0.43, "DD-PBE0": -0.9, "HISS": -0.72, "HSE06, relaxed": -0.48}, {"member": "cell 3, site 128 (In3Mg)", "r²SCAN": 0.0, "HSE06": -0.24, "DD-PBE0": -0.72, "HISS": -0.54, "HSE06, relaxed": -0.26}, {"member": "cell 3, site 140 (InGaMg)", "r²SCAN": -0.43, "HSE06": -0.73, "DD-PBE0": -1.24, "HISS": -1.13, "HSE06, relaxed": -0.76}, {"member": "cell 3, site 72 (InGaMg)", "r²SCAN": -0.29, "HSE06": -0.55, "DD-PBE0": -1.06, "HISS": -0.95, "HSE06, relaxed": -0.6}, {"member": "cell 4, site 106 (InGa2Mg)", "r²SCAN": 0.01, "HSE06": -0.15, "DD-PBE0": -0.62, "HISS": -0.47, "HSE06, relaxed": -0.2}, {"member": "cell 4, site 123 (In2GaMg)", "r²SCAN": -0.59, "HSE06": -0.78, "DD-PBE0": -1.25, "HISS": -1.08, "HSE06, relaxed": -0.82}, {"member": "cell 4, site 125 (InGa2Mg)", "r²SCAN": -0.56, "HSE06": -0.75, "DD-PBE0": -1.25, "HISS": -1.13, "HSE06, relaxed": -0.8}, {"member": "cell 4, site 93 (In3Mg)", "r²SCAN": -0.22, "HSE06": -0.4, "DD-PBE0": -0.86, "HISS": -0.66}, {"member": "cell 5, site 103 (In2Mg2)", "r²SCAN": 0.11, "HSE06": -0.11, "DD-PBE0": -0.58, "HISS": -0.36, "HSE06, relaxed": -0.15}, {"member": "cell 5, site 130 (In2GaMg)", "r²SCAN": 0.01, "HSE06": -0.23, "DD-PBE0": -0.71, "HISS": -0.52, "HSE06, relaxed": -0.26}, {"member": "cell 5, site 78 (In3Mg)", "r²SCAN": -0.44, "HSE06": -0.67, "DD-PBE0": -1.17, "HISS": -1.02, "HSE06, relaxed": -0.69}, {"member": "cell 5, site 85 (InGaMg2)", "r²SCAN": 0.55, "HSE06": 0.37, "DD-PBE0": -0.09, "HISS": 0.13, "HSE06, relaxed": 0.32}, {"member": "cell 6, site 140 (In2Mg)", "r²SCAN": -0.94, "HSE06": -1.11, "DD-PBE0": -1.58, "HISS": -1.42, "HSE06, relaxed": -1.14}, {"member": "cell 6, site 144 (InGa2Mg)", "r²SCAN": -0.03, "HSE06": -0.22, "DD-PBE0": -0.68, "HISS": -0.5, "HSE06, relaxed": -0.24}, {"member": "cell 6, site 146 (InGa2Mg)", "r²SCAN": 0.27, "DD-PBE0": -0.33, "HISS": -0.11, "HSE06, relaxed": 0.09}, {"member": "cell 6, site 151 (InGaMg)", "note": "Its defect led to a lower form of the cell.", "HSE06": -0.32, "DD-PBE0": -0.78, "HISS": -0.59}]}, {"quantity": "the formation energy at charge +2, in eV", "methods_and_checks": ["Plane-wave PAW DFT, in periodic amorphous cells of 52 to 72 metal atoms that a learned potential quenched and r²SCAN relaxed. r²SCAN found the structures, and the hybrids are single points there. DD-PBE0 has 1/ε∞ of exact exchange, and HISS is a double range-separated hybrid. \"HSE06, relaxed\" is no single point, but has each structure converged again in HSE06. At each charge DFT relaxed starting structures about the site, and for a full shell that stayed there a learned potential proposed more. The lowest form at the site was taken, which needn't be the lowest in the cell. Where hops were searched, it then settled, step by step, into any lower minimum that it reaches with its electrons kept, either over less than 0.2 eV or, if that minimum is no hop away, by a way no higher than its lowest hop. Values are for the settled form unless they say otherwise. A vacancy lies at that O site of the perfect film which is left over when all O are matched to those by the least movement, so it can move while trapped electrons stay on some of the same metals. An ionised one often settles at another site, and its main level then includes that move. Annealing, which wasn't done, would let an ionised one find lower sites and the glass close up further about it, and so raise its levels. Where no other start held two electrons, some moved metals or an O by 1 to 3 Å to make room for them, and how fast such a form arises is unknown. A formation energy has the Fermi level at the conduction edge, counts O from ½O₂ and H from ½H₂ at rest, and has Kumagai and Oba's correction for a charge's images. A level (q/q′) is the Fermi level at which those charges tie. Levels are counted from the same method's conduction edge in the perfect cell, with its atoms at rest, so a negative one is in the gap and a positive one in the band. A site that has no such form, as one that traps nothing, has no value. A random sample of defects was repeated, across some tens of amorphous oxides of In or Sn with various other cations. From each method's conduction edge, 136 levels lay on average 0.53 eV higher in r²SCAN than in the RPA with G₀W₀'s edge, and 0.38 higher in HSE06 (20 and 14% of G₀W₀'s gap). DD-PBE0's and HISS's differed from the RPA's by 2 and 4% of it (root mean squares), though their gaps are 19 and 23% wider. None of those was a one-electron level, or that of a hydroxyl's own search. Shallow forms may ionise in a larger cell. Nothing that this method gives for defects in this film has been checked against measurements. Against six measured amorphous oxides with Sn or Mg, HSE06's gaps were on average 31% too narrow, and HISS's and DD-PBE0's 12 and 15% off (root mean squares). What follows is of the same method in oxides of In, Ga and Zn alone. We found no measured thermodynamic level or formation energy of this defect in an amorphous film, so those and their trends with composition are unchecked. In crystalline ZnO, each method makes the vacancy deep, with no stable +1 charge, as is observed. Its filled level's depth there was 32% (1.0 eV) less than its absorption peak's energy in HSE06, which misses our bar of 0.8 eV, and 9 to 11% less in DD-PBE0 and HISS. With no bar set, 53 neutral vacancies' filled levels in amorphous InGaZnO₄ were compared with the mean optical depths of states in two sorts of transistor, which were put down to vacancies only by comparison with DFT. On average HSE06's were 17 and 31% too shallow, DD-PBE0's 36 and 13% too deep, and HISS's within 15%. HSE06's gap of amorphous InGaZnO₄ is 21% under measured ones, and DD-PBE0's and HISS's are 8 to 9% over."], "members": [{"member": "cell 1, site 110 (In3Ga)", "note": "Its defect led to a lower form of the cell.", "r²SCAN": 4.5, "HSE06": 4.65, "DD-PBE0": 5.68, "HISS": 5.66, "HSE06, relaxed": 4.74}, {"member": "cell 1, site 132 (In2Mg)", "r²SCAN": 4.07, "HSE06": 4.23, "DD-PBE0": 5.25, "HISS": 5.19, "HSE06, relaxed": 4.34}, {"member": "cell 1, site 85 (GaMg2)", "r²SCAN": 4.41, "HSE06": 4.58, "DD-PBE0": 5.62, "HISS": 5.56, "HSE06, relaxed": 4.68}, {"member": "cell 1, site 88 (Ga2Mg)", "note": "Its own metals are InMg3.", "r²SCAN": 3.64, "HSE06": 3.82, "DD-PBE0": 4.86, "HISS": 4.86, "HSE06, relaxed": 3.94}, {"member": "cell 2, site 123 (InGa2)", "note": "Its own metals are InGaMg.", "r²SCAN": 3.52, "HSE06": 3.79, "DD-PBE0": 4.86, "HISS": 4.96, "HSE06, relaxed": 3.86}, {"member": "cell 2, site 124 (In3Mg)", "r²SCAN": 4.26, "HSE06": 4.3, "DD-PBE0": 5.31, "HISS": 5.24, "HSE06, relaxed": 4.36}, {"member": "cell 2, site 125 (In3)", "note": "Its own metals are InMg3.", "r²SCAN": 3.48, "HSE06": 3.62, "DD-PBE0": 4.63, "HISS": 4.55, "HSE06, relaxed": 3.68}, {"member": "cell 2, site 153 (Ga2Mg)", "r²SCAN": 5.39, "HSE06": 5.55, "DD-PBE0": 6.62, "HISS": 6.71, "HSE06, relaxed": 5.58}, {"member": "cell 3, site 107 (InGaMg)", "r²SCAN": 3.94, "HSE06": 4.18, "DD-PBE0": 5.21, "HISS": 5.18, "HSE06, relaxed": 4.28}, {"member": "cell 3, site 128 (In3Mg)", "note": "Its own metals are In4.", "r²SCAN": 3.75, "HSE06": 3.94, "DD-PBE0": 5.01, "HISS": 4.99, "HSE06, relaxed": 4.01}, {"member": "cell 3, site 140 (InGaMg)", "r²SCAN": 5.24, "HSE06": 5.61, "DD-PBE0": 6.73, "HISS": 6.85, "HSE06, relaxed": 5.68}, {"member": "cell 3, site 72 (InGaMg)", "r²SCAN": 4.74, "HSE06": 5.09, "DD-PBE0": 6.2, "HISS": 6.35, "HSE06, relaxed": 5.17}, {"member": "cell 4, site 106 (InGa2Mg)", "r²SCAN": 4.23, "HSE06": 4.42, "DD-PBE0": 5.49, "HISS": 5.52, "HSE06, relaxed": 4.52}, {"member": "cell 4, site 123 (In2GaMg)", "note": "Its own metals are In2Mg2.", "r²SCAN": 3.9, "HSE06": 4.15, "DD-PBE0": 5.23, "HISS": 5.26, "HSE06, relaxed": 4.24}, {"member": "cell 4, site 125 (InGa2Mg)", "r²SCAN": 4.55, "HSE06": 4.76, "DD-PBE0": 5.84, "HISS": 5.87, "HSE06, relaxed": 4.85}, {"member": "cell 4, site 93 (In3Mg)", "note": "Its own metals are In2Mg.", "r²SCAN": 3.51, "HSE06": 3.62, "DD-PBE0": 4.64, "HISS": 4.54, "HSE06, relaxed": 3.72}, {"member": "cell 5, site 103 (In2Mg2)", "r²SCAN": 3.46, "HSE06": 3.65, "DD-PBE0": 4.71, "HISS": 4.63, "HSE06, relaxed": 3.72}, {"member": "cell 5, site 130 (In2GaMg)", "r²SCAN": 3.54, "HSE06": 3.79, "DD-PBE0": 4.87, "HISS": 4.84, "HSE06, relaxed": 3.86}, {"member": "cell 5, site 78 (In3Mg)", "r²SCAN": 5.12, "HSE06": 5.35, "DD-PBE0": 6.45, "HISS": 6.53, "HSE06, relaxed": 5.38}, {"member": "cell 5, site 85 (InGaMg2)", "r²SCAN": 3.85, "HSE06": 4.07, "DD-PBE0": 5.07, "HISS": 4.99, "HSE06, relaxed": 4.15}, {"member": "cell 6, site 140 (In2Mg)", "note": "Its own metals are InGaMg.", "r²SCAN": 3.55, "HSE06": 3.78, "DD-PBE0": 4.86, "HISS": 4.88, "HSE06, relaxed": 3.81}, {"member": "cell 6, site 144 (InGa2Mg)", "r²SCAN": 4.45, "HSE06": 4.49, "DD-PBE0": 5.49, "HISS": 5.41, "HSE06, relaxed": 4.54}, {"member": "cell 6, site 146 (InGa2Mg)", "r²SCAN": 3.96, "HSE06": 3.99, "DD-PBE0": 4.97, "HISS": 4.78, "HSE06, relaxed": 4.02}, {"member": "cell 6, site 151 (InGaMg)", "note": "Its defect led to a lower form of the cell.", "r²SCAN": 4.27, "HSE06": 4.54, "DD-PBE0": 5.59, "HISS": 5.59, "HSE06, relaxed": 4.6}], "agreement": {"margin": 0.05, "all methods": {"on_each_member's_sign": {"agree": 24, "disagree": 0}, "on_each_pair's_order": {"agree": 235, "disagree": 12, "too_close_to_tell": 29}}, "HSE06 against r²SCAN": {"on_each_member's_sign": {"agree": 24, "disagree": 0}, "on_each_pair's_order": {"agree": 247, "disagree": 3, "too_close_to_tell": 26}, "mean_difference": 0.193, "mean_absolute_difference_as_percent_of_the_mean_size": 4.7, "mean_absolute_difference_in_changes_between_members_as_percent_of_their_mean_size": 14.7}, "DD-PBE0 against r²SCAN": {"on_each_member's_sign": {"agree": 24, "disagree": 0}, "on_each_pair's_order": {"agree": 245, "disagree": 4, "too_close_to_tell": 27}, "mean_difference": 1.24, "mean_absolute_difference_as_percent_of_the_mean_size": 30.1, "mean_absolute_difference_in_changes_between_members_as_percent_of_their_mean_size": 20.3}, "HISS against r²SCAN": {"on_each_member's_sign": {"agree": 24, "disagree": 0}, "on_each_pair's_order": {"agree": 235, "disagree": 12, "too_close_to_tell": 29}, "mean_difference": 1.23, "mean_absolute_difference_as_percent_of_the_mean_size": 29.8, "mean_absolute_difference_in_changes_between_members_as_percent_of_their_mean_size": 33.0}, "HSE06, relaxed against r²SCAN": {"on_each_member's_sign": {"agree": 24, "disagree": 0}, "on_each_pair's_order": {"agree": 250, "disagree": 4, "too_close_to_tell": 22}, "mean_difference": 0.267, "mean_absolute_difference_as_percent_of_the_mean_size": 6.4, "mean_absolute_difference_in_changes_between_members_as_percent_of_their_mean_size": 15.7}}}, {"quantity": "the formation energy at charge 0, in eV", "methods_and_checks": ["Plane-wave PAW DFT, in periodic amorphous cells of 52 to 72 metal atoms that a learned potential quenched and r²SCAN relaxed. r²SCAN found the structures, and the hybrids are single points there. DD-PBE0 has 1/ε∞ of exact exchange, and HISS is a double range-separated hybrid. \"HSE06, relaxed\" is no single point, but has each structure converged again in HSE06. At each charge DFT relaxed starting structures about the site, and for a full shell that stayed there a learned potential proposed more. The lowest form at the site was taken, which needn't be the lowest in the cell. Where hops were searched, it then settled, step by step, into any lower minimum that it reaches with its electrons kept, either over less than 0.2 eV or, if that minimum is no hop away, by a way no higher than its lowest hop. Values are for the settled form unless they say otherwise. A vacancy lies at that O site of the perfect film which is left over when all O are matched to those by the least movement, so it can move while trapped electrons stay on some of the same metals. An ionised one often settles at another site, and its main level then includes that move. Annealing, which wasn't done, would let an ionised one find lower sites and the glass close up further about it, and so raise its levels. Where no other start held two electrons, some moved metals or an O by 1 to 3 Å to make room for them, and how fast such a form arises is unknown. A formation energy has the Fermi level at the conduction edge, counts O from ½O₂ and H from ½H₂ at rest, and has Kumagai and Oba's correction for a charge's images. A level (q/q′) is the Fermi level at which those charges tie. Levels are counted from the same method's conduction edge in the perfect cell, with its atoms at rest, so a negative one is in the gap and a positive one in the band. A site that has no such form, as one that traps nothing, has no value. A random sample of defects was repeated, across some tens of amorphous oxides of In or Sn with various other cations. From each method's conduction edge, 136 levels lay on average 0.53 eV higher in r²SCAN than in the RPA with G₀W₀'s edge, and 0.38 higher in HSE06 (20 and 14% of G₀W₀'s gap). DD-PBE0's and HISS's differed from the RPA's by 2 and 4% of it (root mean squares), though their gaps are 19 and 23% wider. None of those was a one-electron level, or that of a hydroxyl's own search. Shallow forms may ionise in a larger cell. Nothing that this method gives for defects in this film has been checked against measurements. Against six measured amorphous oxides with Sn or Mg, HSE06's gaps were on average 31% too narrow, and HISS's and DD-PBE0's 12 and 15% off (root mean squares). What follows is of the same method in oxides of In, Ga and Zn alone. We found no measured thermodynamic level or formation energy of this defect in an amorphous film, so those and their trends with composition are unchecked. In crystalline ZnO, each method makes the vacancy deep, with no stable +1 charge, as is observed. Its filled level's depth there was 32% (1.0 eV) less than its absorption peak's energy in HSE06, which misses our bar of 0.8 eV, and 9 to 11% less in DD-PBE0 and HISS. With no bar set, 53 neutral vacancies' filled levels in amorphous InGaZnO₄ were compared with the mean optical depths of states in two sorts of transistor, which were put down to vacancies only by comparison with DFT. On average HSE06's were 17 and 31% too shallow, DD-PBE0's 36 and 13% too deep, and HISS's within 15%. HSE06's gap of amorphous InGaZnO₄ is 21% under measured ones, and DD-PBE0's and HISS's are 8 to 9% over."], "members": [{"member": "cell 1, site 110 (In3Ga)", "note": "Its defect led to a lower form of the cell.", "r²SCAN": 3.5, "HSE06": 3.27, "DD-PBE0": 3.36, "HISS": 3.65, "HSE06, relaxed": 3.27}, {"member": "cell 1, site 132 (In2Mg)", "r²SCAN": 3.66, "HSE06": 3.35, "DD-PBE0": 3.4, "HISS": 3.67, "HSE06, relaxed": 3.35}, {"member": "cell 1, site 85 (GaMg2)", "r²SCAN": 4.67, "HSE06": 4.48, "DD-PBE0": 4.58, "HISS": 4.93, "HSE06, relaxed": 4.48}, {"member": "cell 1, site 88 (Ga2Mg)", "r²SCAN": 3.6, "HSE06": 3.5, "DD-PBE0": 3.61, "HISS": 3.95, "HSE06, relaxed": 3.5}, {"member": "cell 2, site 123 (InGa2)", "r²SCAN": 3.96, "HSE06": 3.7, "DD-PBE0": 3.78, "HISS": 4.06, "HSE06, relaxed": 3.7}, {"member": "cell 2, site 124 (In3Mg)", "r²SCAN": 3.89, "HSE06": 3.6, "DD-PBE0": 3.68, "HISS": 3.95, "HSE06, relaxed": 3.59}, {"member": "cell 2, site 125 (In3)", "r²SCAN": 3.24, "HSE06": 2.99, "DD-PBE0": 3.07, "HISS": 3.37, "HSE06, relaxed": 2.99}, {"member": "cell 2, site 153 (Ga2Mg)", "r²SCAN": 3.48, "HSE06": 3.33, "DD-PBE0": 3.4, "HISS": 3.65, "HSE06, relaxed": 3.31}, {"member": "cell 3, site 107 (InGaMg)", "r²SCAN": 3.52, "HSE06": 3.32, "DD-PBE0": 3.41, "HISS": 3.75, "HSE06, relaxed": 3.32}, {"member": "cell 3, site 128 (In3Mg)", "r²SCAN": 3.77, "HSE06": 3.47, "DD-PBE0": 3.56, "HISS": 3.91, "HSE06, relaxed": 3.47}, {"member": "cell 3, site 140 (InGaMg)", "r²SCAN": 4.37, "HSE06": 4.15, "DD-PBE0": 4.25, "HISS": 4.59, "HSE06, relaxed": 4.15}, {"member": "cell 3, site 72 (InGaMg)", "r²SCAN": 4.15, "HSE06": 3.98, "DD-PBE0": 4.09, "HISS": 4.45, "HSE06, relaxed": 3.98}, {"member": "cell 4, site 106 (InGa2Mg)", "r²SCAN": 4.26, "HSE06": 4.13, "DD-PBE0": 4.24, "HISS": 4.59, "HSE06, relaxed": 4.12}, {"member": "cell 4, site 123 (In2GaMg)", "r²SCAN": 3.41, "HSE06": 3.18, "DD-PBE0": 3.25, "HISS": 3.55, "HSE06, relaxed": 3.17}, {"member": "cell 4, site 125 (InGa2Mg)", "r²SCAN": 3.43, "HSE06": 3.25, "DD-PBE0": 3.35, "HISS": 3.62, "HSE06, relaxed": 3.25}, {"member": "cell 4, site 93 (In3Mg)", "r²SCAN": 3.62, "HSE06": 3.42, "DD-PBE0": 3.54, "HISS": 3.89, "HSE06, relaxed": 3.43}, {"member": "cell 5, site 103 (In2Mg2)", "r²SCAN": 3.68, "HSE06": 3.44, "DD-PBE0": 3.54, "HISS": 3.91, "HSE06, relaxed": 3.43}, {"member": "cell 5, site 130 (In2GaMg)", "r²SCAN": 3.56, "HSE06": 3.34, "DD-PBE0": 3.45, "HISS": 3.8, "HSE06, relaxed": 3.33}, {"member": "cell 5, site 78 (In3Mg)", "r²SCAN": 4.24, "HSE06": 4.0, "DD-PBE0": 4.12, "HISS": 4.5, "HSE06, relaxed": 3.99}, {"member": "cell 5, site 85 (InGaMg2)", "r²SCAN": 4.95, "HSE06": 4.8, "DD-PBE0": 4.89, "HISS": 5.24, "HSE06, relaxed": 4.79}, {"member": "cell 6, site 140 (In2Mg)", "r²SCAN": 3.49, "HSE06": 3.29, "DD-PBE0": 3.35, "HISS": 3.64, "HSE06, relaxed": 3.3}, {"member": "cell 6, site 144 (InGa2Mg)", "r²SCAN": 4.38, "HSE06": 4.06, "DD-PBE0": 4.13, "HISS": 4.4, "HSE06, relaxed": 4.06}, {"member": "cell 6, site 146 (InGa2Mg)", "r²SCAN": 4.5, "HSE06": 4.23, "DD-PBE0": 4.3, "HISS": 4.56, "HSE06, relaxed": 4.2}, {"member": "cell 6, site 151 (InGaMg)", "note": "Its defect led to a lower form of the cell.", "r²SCAN": 3.99, "HSE06": 3.9, "DD-PBE0": 4.03, "HISS": 4.42, "HSE06, relaxed": 3.9}], "agreement": {"margin": 0.05, "all methods": {"on_each_member's_sign": {"agree": 24, "disagree": 0}, "on_each_pair's_order": {"agree": 232, "disagree": 6, "too_close_to_tell": 38}}, "HSE06 against r²SCAN": {"on_each_member's_sign": {"agree": 24, "disagree": 0}, "on_each_pair's_order": {"agree": 244, "disagree": 3, "too_close_to_tell": 29}, "mean_difference": -0.214, "mean_absolute_difference_as_percent_of_the_mean_size": 5.5, "mean_absolute_difference_in_changes_between_members_as_percent_of_their_mean_size": 14.0}, "DD-PBE0 against r²SCAN": {"on_each_member's_sign": {"agree": 24, "disagree": 0}, "on_each_pair's_order": {"agree": 239, "disagree": 3, "too_close_to_tell": 34}, "mean_difference": -0.123, "mean_absolute_difference_as_percent_of_the_mean_size": 3.3, "mean_absolute_difference_in_changes_between_members_as_percent_of_their_mean_size": 16.9}, "HISS against r²SCAN": {"on_each_member's_sign": {"agree": 24, "disagree": 0}, "on_each_pair's_order": {"agree": 234, "disagree": 5, "too_close_to_tell": 37}, "mean_difference": 0.197, "mean_absolute_difference_as_percent_of_the_mean_size": 5.1, "mean_absolute_difference_in_changes_between_members_as_percent_of_their_mean_size": 23.9}, "HSE06, relaxed against r²SCAN": {"on_each_member's_sign": {"agree": 24, "disagree": 0}, "on_each_pair's_order": {"agree": 242, "disagree": 3, "too_close_to_tell": 31}, "mean_difference": -0.218, "mean_absolute_difference_as_percent_of_the_mean_size": 5.6, "mean_absolute_difference_in_changes_between_members_as_percent_of_their_mean_size": 14.2}}}, {"quantity": "the barrier of the lowest hop found at charge +2 (the vacancy moves), in eV", "methods_and_checks": ["Plane-wave PAW DFT, in periodic amorphous cells of 52 to 72 metal atoms that a learned potential quenched and r²SCAN relaxed. r²SCAN found the structures, and the hybrids are single points there. DD-PBE0 has 1/ε∞ of exact exchange, and HISS is a double range-separated hybrid. \"HSE06, relaxed\" is no single point, but has each structure converged again in HSE06. At each charge DFT relaxed starting structures about the site, and for a full shell that stayed there a learned potential proposed more. The lowest form at the site was taken, which needn't be the lowest in the cell. Where hops were searched, it then settled, step by step, into any lower minimum that it reaches with its electrons kept, either over less than 0.2 eV or, if that minimum is no hop away, by a way no higher than its lowest hop. Values are for the settled form unless they say otherwise. A vacancy lies at that O site of the perfect film which is left over when all O are matched to those by the least movement, so it can move while trapped electrons stay on some of the same metals. An ionised one often settles at another site, and its main level then includes that move. Annealing, which wasn't done, would let an ionised one find lower sites and the glass close up further about it, and so raise its levels. Where no other start held two electrons, some moved metals or an O by 1 to 3 Å to make room for them, and how fast such a form arises is unknown. A hop moves an O or H by over 1.5 Å to another site, or changes what an H is bonded to. It keeps any trapped electrons at every minimum and saddle on its way, and in r²SCAN has a barrier back of at least 0.15 eV. Its barrier is r²SCAN's highest saddle over the start, with no zero-point energy or correction for images. Where it has several, those within 0.1 eV of that one were tested too, and some lower ones, as where its prefactor is large. Its rate adds the waiting time over any of them that lengthens the wait by a quarter or more in some method. An untested one may still be the slowest. A rate is along that one way, and counts no time in any minimum but the start. A hop's end may fall further. A single hop may be undone, so these aren't the activation energies of diffusion. A hop is a site's lowest of its sort in r²SCAN, even where the defect would sooner ionise. A site has no value where none of that sort was converged, and may have none where its search suggests a lower one, so those that have one needn't be typical. Nor has it one in a method in which the hop is shallow, with a filled level at its start or a counted saddle over the conduction edge or within 0.3 eV of it. A random sample of defects was repeated, across some tens of amorphous oxides of In or Sn with various other cations. Against the RPA at the same structures, 227 barriers differed by 14% of their mean in r²SCAN, 8% in HSE06, 7% in DD-PBE0 and 18% in HISS (root mean squares). On average r²SCAN's were 7% lower, and HISS's 7% higher. The following tests are of the same methods in amorphous In–Ga–Zn oxides, and not in this film. Converged again in cells eight times as large, in r²SCAN at the lower cutoff, 61 barriers moved by 0.10 eV (root mean square; 12% of their mean), and most where the defect rearranges the film widely. Nine more had saddles whose filled level lay over r²SCAN's conduction edge or within 0.3 eV of it, and at least four of those ionised. Even with their electrons kept at the defect, the nine fell by 25% on average (17% in HSE06 at those structures), and two by over 75%. Nothing that this method gives for defects in this film has been checked against measurements. Against six measured amorphous oxides with Sn or Mg, HSE06's gaps were on average 31% too narrow, and HISS's and DD-PBE0's 12 and 15% off (root mean squares). What follows is of the same method in oxides of In, Ga and Zn alone. We found no measured barrier or rate that is known to be this defect's, so these values are unchecked. Models of films' anneals and transistors' drift that were built on like calculations have missed their tests against measurements."], "members": [{"member": "cell 1, site 110 (In3Ga)", "note": "Its defect led to a lower form of the cell.", "r²SCAN": 0.4, "HSE06": 0.49, "DD-PBE0": 0.54, "HISS": 0.62, "HSE06, relaxed": 0.49}, {"member": "cell 1, site 132 (In2Mg)", "r²SCAN": 0.92, "HSE06": 0.72, "DD-PBE0": 0.68, "HISS": 0.6, "HSE06, relaxed": 0.7}, {"member": "cell 1, site 85 (GaMg2)", "HSE06": 0.32, "DD-PBE0": 0.32, "HISS": 0.32, "HSE06, relaxed": 0.3}, {"member": "cell 1, site 88 (Ga2Mg)", "note": "Its own metals are InMg3.", "r²SCAN": 1.61, "HSE06": 1.62, "DD-PBE0": 1.65, "HISS": 1.73, "HSE06, relaxed": 1.61}, {"member": "cell 2, site 123 (InGa2)", "note": "Its own metals are InGaMg.", "r²SCAN": 0.42, "HISS": 0.47}, {"member": "cell 2, site 124 (In3Mg)", "r²SCAN": 0.25, "HSE06": 0.28, "DD-PBE0": 0.28, "HISS": 0.28, "HSE06, relaxed": 0.27}, {"member": "cell 2, site 125 (In3)", "note": "Its own metals are InMg3.", "r²SCAN": 0.53, "HSE06": 0.6, "DD-PBE0": 0.66, "HISS": 0.75, "HSE06, relaxed": 0.58}, {"member": "cell 2, site 153 (Ga2Mg)", "r²SCAN": 0.44, "HSE06": 0.5, "DD-PBE0": 0.51, "HISS": 0.57, "HSE06, relaxed": 0.5}, {"member": "cell 3, site 107 (InGaMg)", "r²SCAN": 0.89, "HSE06": 0.98, "DD-PBE0": 1.06, "HISS": 1.28, "HSE06, relaxed": 0.97}, {"member": "cell 3, site 128 (In3Mg)", "note": "Its own metals are In4.", "r²SCAN": 0.42, "HSE06": 0.37, "DD-PBE0": 0.34, "HISS": 0.34, "HSE06, relaxed": 0.38}, {"member": "cell 3, site 140 (InGaMg)", "r²SCAN": 0.4, "HSE06": 0.37, "DD-PBE0": 0.39, "HISS": 0.41, "HSE06, relaxed": 0.37}, {"member": "cell 3, site 72 (InGaMg)", "r²SCAN": 0.43, "HSE06": 0.48, "DD-PBE0": 0.55, "HISS": 0.65, "HSE06, relaxed": 0.47}, {"member": "cell 4, site 106 (InGa2Mg)", "r²SCAN": 0.66, "HSE06": 0.74, "DD-PBE0": 0.73, "HISS": 0.77, "HSE06, relaxed": 0.73}, {"member": "cell 4, site 123 (In2GaMg)", "note": "Its own metals are In2Mg2.", "r²SCAN": 0.67, "HSE06": 0.6, "DD-PBE0": 0.57, "HISS": 0.5, "HSE06, relaxed": 0.62}, {"member": "cell 4, site 125 (InGa2Mg)", "r²SCAN": 0.27, "HSE06": 0.19}, {"member": "cell 4, site 93 (In3Mg)", "note": "Its own metals are In2Mg.", "r²SCAN": 0.42, "HSE06": 0.49, "DD-PBE0": 0.52, "HISS": 0.54, "HSE06, relaxed": 0.47}, {"member": "cell 5, site 103 (In2Mg2)", "r²SCAN": 1.09, "HSE06": 1.03, "DD-PBE0": 1.0, "HISS": 1.03, "HSE06, relaxed": 1.03}, {"member": "cell 5, site 78 (In3Mg)", "r²SCAN": 0.25, "HSE06": 0.25, "DD-PBE0": 0.25, "HISS": 0.24, "HSE06, relaxed": 0.24}, {"member": "cell 5, site 85 (InGaMg2)", "r²SCAN": 0.67, "HSE06": 0.67, "DD-PBE0": 0.71, "HISS": 0.77, "HSE06, relaxed": 0.67}, {"member": "cell 6, site 140 (In2Mg)", "note": "Its own metals are InGaMg.", "r²SCAN": 0.56, "HSE06": 0.51, "HSE06, relaxed": 0.54}, {"member": "cell 6, site 144 (InGa2Mg)", "r²SCAN": 0.69, "HSE06": 0.76, "DD-PBE0": 0.8, "HISS": 0.88, "HSE06, relaxed": 0.76}, {"member": "cell 6, site 146 (InGa2Mg)", "r²SCAN": 0.63, "HSE06": 0.73, "DD-PBE0": 0.78, "HISS": 0.84, "HSE06, relaxed": 0.73}, {"member": "cell 6, site 151 (InGaMg)", "note": "Its defect led to a lower form of the cell.", "r²SCAN": 0.7, "HSE06": 0.71, "DD-PBE0": 0.74, "HISS": 0.78}]}, {"quantity": "the barrier of the lowest hop found at charge 0 (the vacancy moves), in eV", "methods_and_checks": ["Plane-wave PAW DFT, in periodic amorphous cells of 52 to 72 metal atoms that a learned potential quenched and r²SCAN relaxed. r²SCAN found the structures, and the hybrids are single points there. DD-PBE0 has 1/ε∞ of exact exchange, and HISS is a double range-separated hybrid. \"HSE06, relaxed\" is no single point, but has each structure converged again in HSE06. At each charge DFT relaxed starting structures about the site, and for a full shell that stayed there a learned potential proposed more. The lowest form at the site was taken, which needn't be the lowest in the cell. Where hops were searched, it then settled, step by step, into any lower minimum that it reaches with its electrons kept, either over less than 0.2 eV or, if that minimum is no hop away, by a way no higher than its lowest hop. Values are for the settled form unless they say otherwise. A vacancy lies at that O site of the perfect film which is left over when all O are matched to those by the least movement, so it can move while trapped electrons stay on some of the same metals. An ionised one often settles at another site, and its main level then includes that move. Annealing, which wasn't done, would let an ionised one find lower sites and the glass close up further about it, and so raise its levels. Where no other start held two electrons, some moved metals or an O by 1 to 3 Å to make room for them, and how fast such a form arises is unknown. A hop moves an O or H by over 1.5 Å to another site, or changes what an H is bonded to. It keeps any trapped electrons at every minimum and saddle on its way, and in r²SCAN has a barrier back of at least 0.15 eV. Its barrier is r²SCAN's highest saddle over the start, with no zero-point energy or correction for images. Where it has several, those within 0.1 eV of that one were tested too, and some lower ones, as where its prefactor is large. Its rate adds the waiting time over any of them that lengthens the wait by a quarter or more in some method. An untested one may still be the slowest. A rate is along that one way, and counts no time in any minimum but the start. A hop's end may fall further. A single hop may be undone, so these aren't the activation energies of diffusion. A hop is a site's lowest of its sort in r²SCAN, even where the defect would sooner ionise. A site has no value where none of that sort was converged, and may have none where its search suggests a lower one, so those that have one needn't be typical. Nor has it one in a method in which the hop is shallow, with a filled level at its start or a counted saddle over the conduction edge or within 0.3 eV of it. A random sample of defects was repeated, across some tens of amorphous oxides of In or Sn with various other cations. Against the RPA at the same structures, 227 barriers differed by 14% of their mean in r²SCAN, 8% in HSE06, 7% in DD-PBE0 and 18% in HISS (root mean squares). On average r²SCAN's were 7% lower, and HISS's 7% higher. The following tests are of the same methods in amorphous In–Ga–Zn oxides, and not in this film. Converged again in cells eight times as large, in r²SCAN at the lower cutoff, 61 barriers moved by 0.10 eV (root mean square; 12% of their mean), and most where the defect rearranges the film widely. Nine more had saddles whose filled level lay over r²SCAN's conduction edge or within 0.3 eV of it, and at least four of those ionised. Even with their electrons kept at the defect, the nine fell by 25% on average (17% in HSE06 at those structures), and two by over 75%. Nothing that this method gives for defects in this film has been checked against measurements. Against six measured amorphous oxides with Sn or Mg, HSE06's gaps were on average 31% too narrow, and HISS's and DD-PBE0's 12 and 15% off (root mean squares). What follows is of the same method in oxides of In, Ga and Zn alone. We found no measured barrier or rate that is known to be this defect's, so these values are unchecked. Models of films' anneals and transistors' drift that were built on like calculations have missed their tests against measurements."], "members": [{"member": "cell 1, site 110 (In3Ga)", "note": "Its defect led to a lower form of the cell. In r²SCAN it would probably ionise first.", "r²SCAN": 1.5, "HSE06": 1.56, "DD-PBE0": 1.64, "HISS": 1.84, "HSE06, relaxed": 1.56}, {"member": "cell 1, site 132 (In2Mg)", "note": "In r²SCAN it would probably ionise first.", "HSE06": 2.05, "DD-PBE0": 2.23, "HISS": 2.51, "HSE06, relaxed": 2.07}, {"member": "cell 1, site 88 (Ga2Mg)", "note": "In r²SCAN it would probably ionise first.", "DD-PBE0": 1.78}, {"member": "cell 2, site 123 (InGa2)", "note": "In r²SCAN it would probably ionise first.", "r²SCAN": 1.77, "HSE06": 2.02, "DD-PBE0": 2.2, "HISS": 2.48, "HSE06, relaxed": 2.03}, {"member": "cell 2, site 124 (In3Mg)", "note": "In r²SCAN it would probably ionise first.", "HSE06": 1.25, "DD-PBE0": 1.42, "HISS": 1.66, "HSE06, relaxed": 1.25}, {"member": "cell 2, site 125 (In3)", "DD-PBE0": 1.75, "HISS": 1.94}, {"member": "cell 2, site 153 (Ga2Mg)", "note": "In r²SCAN it would probably ionise first.", "DD-PBE0": 2.43, "HISS": 2.67}, {"member": "cell 3, site 107 (InGaMg)", "note": "In r²SCAN it would probably ionise first.", "r²SCAN": 1.18, "HSE06": 1.18, "DD-PBE0": 1.22, "HISS": 1.34, "HSE06, relaxed": 1.19}, {"member": "cell 3, site 128 (In3Mg)", "note": "In r²SCAN it would probably ionise first.", "HSE06": 1.87, "DD-PBE0": 2.01, "HISS": 2.2}, {"member": "cell 3, site 72 (InGaMg)", "note": "In r²SCAN it would probably ionise first.", "HSE06": 1.38, "DD-PBE0": 1.59, "HISS": 1.9, "HSE06, relaxed": 1.38}, {"member": "cell 4, site 106 (InGa2Mg)", "note": "In r²SCAN it would probably ionise first.", "r²SCAN": 1.67, "HSE06": 1.6, "DD-PBE0": 1.62, "HISS": 1.72, "HSE06, relaxed": 1.6}, {"member": "cell 4, site 123 (In2GaMg)", "note": "In r²SCAN it would probably ionise first.", "r²SCAN": 2.05, "HSE06": 2.18, "DD-PBE0": 2.24, "HISS": 2.31, "HSE06, relaxed": 2.16}, {"member": "cell 4, site 125 (InGa2Mg)", "r²SCAN": 1.54, "HSE06": 1.53, "DD-PBE0": 1.57, "HISS": 1.7, "HSE06, relaxed": 1.52}, {"member": "cell 5, site 103 (In2Mg2)", "note": "In r²SCAN it would probably ionise first.", "DD-PBE0": 1.26}, {"member": "cell 5, site 130 (In2GaMg)", "note": "In r²SCAN it would probably ionise first.", "HSE06": 1.39, "DD-PBE0": 1.51, "HISS": 1.62, "HSE06, relaxed": 1.41}, {"member": "cell 5, site 78 (In3Mg)", "note": "In r²SCAN it would probably ionise first.", "DD-PBE0": 2.31, "HISS": 2.65}, {"member": "cell 6, site 140 (In2Mg)", "note": "In r²SCAN it would probably ionise first.", "HSE06": 1.85, "DD-PBE0": 1.99, "HISS": 2.2, "HSE06, relaxed": 1.86}, {"member": "cell 6, site 144 (InGa2Mg)", "note": "In r²SCAN it would probably ionise first.", "HSE06": 2.36, "DD-PBE0": 2.57, "HISS": 2.87, "HSE06, relaxed": 2.37}, {"member": "cell 6, site 151 (InGaMg)", "note": "Its defect led to a lower form of the cell. In r²SCAN it would probably ionise first.", "DD-PBE0": 2.5}], "agreement": {"margin": 0.05, "all methods": {"on_each_member's_sign": {"agree": 16, "disagree": 0}, "on_each_pair's_order": {"agree": 105, "disagree": 6, "too_close_to_tell": 9}}, "HISS against DD-PBE0": {"on_each_member's_sign": {"agree": 16, "disagree": 0}, "on_each_pair's_order": {"agree": 107, "disagree": 0, "too_close_to_tell": 13}, "mean_difference": 0.207, "mean_absolute_difference_as_percent_of_the_mean_size": 10.9, "mean_absolute_difference_in_changes_between_members_as_percent_of_their_mean_size": 20.7}, "HSE06 against DD-PBE0": {"on_each_member's_sign": {"agree": 13, "disagree": 0}, "on_each_pair's_order": {"agree": 67, "disagree": 0, "too_close_to_tell": 11}, "mean_difference": -0.122, "mean_absolute_difference_as_percent_of_the_mean_size": 6.7, "mean_absolute_difference_in_changes_between_members_as_percent_of_their_mean_size": 17.1}, "HSE06, relaxed against DD-PBE0": {"on_each_member's_sign": {"agree": 12, "disagree": 0}, "on_each_pair's_order": {"agree": 56, "disagree": 0, "too_close_to_tell": 10}, "mean_difference": -0.117, "mean_absolute_difference_as_percent_of_the_mean_size": 6.4, "mean_absolute_difference_in_changes_between_members_as_percent_of_their_mean_size": 16.4}, "r²SCAN against DD-PBE0": {"on_each_member's_sign": {"agree": 6, "disagree": 0}, "on_each_pair's_order": {"agree": 11, "disagree": 0, "too_close_to_tell": 4}, "mean_difference": -0.13, "mean_absolute_difference_as_percent_of_the_mean_size": 8.4, "mean_absolute_difference_in_changes_between_members_as_percent_of_their_mean_size": 42.5}}}]}